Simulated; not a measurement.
{"formula": "CuScS2", "space_group": "C2/m", "property": "refractive index and optical absorption", "method": {"name": "r²SCAN by independent particles, moved to HSE06's gap, without excitons, local fields, phonons or spin–orbit coupling", "program": "dft", "known_error": "In our tests on 54 crystals with direct gaps over 1.2 eV, it missed the refractive index measured below the gap by 3% on average, while Abbe numbers were about a quarter too high, and absorption near the edge was often only half the measured."}, "notes": ["The onsets share the error of HSE06's gap. In our tests on 80 compounds of Cu or Ag, HSE06 missed the measured gap by 0.35 eV on average, and was usually too narrow.", "The remaining notes are on the crystal's structure and ground state.", "r²SCAN puts Cu's and Ag's filled d levels too high, so such a compound's gap is typically 0.6 to 1.1 eV too narrow, and can close."], "caution": "Some of these results are doubtful; see the notes after them.", "structure": {"cell": {"a": 12.903, "b": 3.701, "c": 6.491, "beta": 102.91}, "sites": [["Cu", "4i", 0.0454, 0, 0.1993], ["Sc", "4i", 0.2647, 0, 0.2538], ["S", "4i", 0.1316, 0, 0.8805], ["S", "4i", 0.3621, 0, 0.6422]], "relaxed_in": "r²SCAN", "starting_structure": "a calculated one from the Alexandria database"}, "values": {"refractive_index_at_long_wavelengths": 2.79, "electronic_permittivity": 7.78, "refractive_index_at_589_nm": 3.25, "refractive_index_at_589_nm_by_polarisation": {"nearly perpendicular to the ab plane": 3.08, "along b": 3.29, "at 3° from a": 3.37}, "birefringence_at_long_wavelengths": 0.19, "birefringence_at_589_nm": 0.284, "abbe_number": null, "onset_of_direct_absorption_at_1_per_μm_eV": 2.23, "onset_above_band_gap_eV": 0.49, "onset_of_direct_absorption_at_10_per_μm_eV": 2.55, "direct_absorption_at_589_nm_per_μm": 0.083, "efficiency_of_an_ideal_solar_cell_0.5_μm_thick_by_direct_absorption_percent": 13.7}, "ground_state": {"method": "r²SCAN", "program": "dft", "energy_above_hull_meV_per_atom": 28, "magnetic_order": "none"}, "notes_on_the_results": {"notes": ["Every transition is moved up by 0.80 eV, which makes the least direct gap 1.97 eV, as in HSE06. The band gap in HSE06 is 1.75 eV, and without phonons nothing is absorbed between the two.", "The transition across r²SCAN's least direct gap, at Γ, is forbidden or nearly so: its Kane energy 2|p|²/m is under 0.01 eV. The first transition at that point whose mean Kane energy is 1 eV or more lies 1.20 eV higher.", "Some polarisation reaches 1 per μm at 2.22 eV, and at 2.36 eV all of them do, a spread of 0.14 eV. The first polarisation lies along b and the last nearly perpendicular to the ab plane, 90° apart.", "Up to 9 eV, the mean ε₂, smoothed by 0.1 eV, has peaks of 9.5 at 3.2 eV, 8.4 at 5.1 eV and 6.1 at 7.4 eV.", "Light of 589 nm lies above the direct gap, so the index there is the real part of a complex one, which we haven't tested and which can change fast with the wavelength. The mean index rises by 0.6367 from 656 to 486 nm, for an Abbe number of 3.5, which doesn't count, since the crystal absorbs at or near those wavelengths.", "Sunlight (AM1.5G) offers 21.1 mA/cm² above the band gap of 1.75 eV, of which a film 500 nm thick on a mirror, with no reflection at its front, absorbs 10.4 by direct transitions. With only the radiative loss of a perfect absorber with that gap, a film's efficiency would be 13.7%.", "The remaining notes are on the crystal's structure and ground state.", "The crystal lies 28 meV per atom above another structure of this formula, a measured one (COD 1527295) in space group P3m1."]}, "run_times": {"this_property": ["HSE06 single point with band energies (8 atoms, 120 k-points, bands at 3 k-points): 15 s on 16 vCPUs (AMD EPYC).", "r²SCAN single point with independent-particle optics (8 atoms, 240 k-points, 120-point k-mesh for the optics, 83 bands, k·p interpolation between the k-points): 62 s on 4 vCPUs (Intel Xeon).", "r²SCAN single point with independent-particle optics (8 atoms, 240 k-points, 1 k-point for the optics, 22 empty bands): 14 s on 4 vCPUs (AMD EPYC).", "Together these used 9.1 vCPU-minutes."]}}